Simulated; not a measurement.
{"formula": "RbCuAm2S4", "space_group": "Cmcm", "property": "relaxed structure and formation energy", "method": {"name": "r²SCAN", "program": "dft", "known_error": "On compounds of Pa to Cm in our tests, with or without rVV10, it missed over 50 measured formation enthalpies by 0.07 to 0.08 eV per atom and 147 volumes by 2.2% on average."}, "notes": ["DFT took every step of the relaxation. No distortion of lower symmetry was looked for, except any that an order of spins or orbitals brings, so the crystal may be unstable against one.", "The values with spin–orbit coupling rest on a further run, with no atom moved and the spins started along c. All the others leave it out. With Pa to Cm we haven't tested the coupling's effect on the formation energy against measurement, and it can differ much between functionals and between programs.", "The hull is built from a list of measured and predicted phases of these elements, in the same method. Most of those were relaxed by a learned potential and then loosely by DFT, which in a few left the potential's cell as it was.", "In our tests the cohesive energies of 22 transition metals missed by 0.4 eV per atom on average, and a compound carries its elements' errors in proportion.", "In our tests the cohesive energies of Th to Cm missed by up to 1 eV per atom.", "The density takes Am's mass number as 243.", "The states at the Fermi level are averaged over about 0.1 eV.", "A label such as S1 counts that element's sites, in the structure's order.", "Our list of phases has no other structure of this formula, so none was compared.", "Nearly all the compounds of Am from which the hull is built are copies of like elements' compounds, so a missing competing phase is likelier than usual.", "A partly filled 5f shell has several states in r²SCAN, and a calculation can end in one that is up to 0.1 eV per atom above the lowest, with another gap and another ranking of the magnetic orders. In our tests against measurement, r²SCAN bound trivalent americium too weakly, by about 0.8 eV for each Am atom, and tetravalent by 0.4. So it can make americium divalent where it really isn't.", "The moments on americium are the spins alone, without the orbital moment. In trivalent americium, the usual kind, the orbital moment cancels the spin, so americium may really have no moment.", "Americium has no stable isotope, so this crystal is radioactive.", "r²SCAN puts the filled 5f levels of americium too high and the empty ones too low, which can close a gap, and then makes its magnetic order unreliable.", "r²SCAN can give a metal moments that are too large, or that the real one lacks, and can choose the wrong order."], "caution": "Some of these results are doubtful; see the notes after them.", "values": {"formation_energy_eV_per_atom": -1.668, "energy_above_hull_meV_per_atom": 0, "cohesive_energy_eV_per_atom": 4.3, "band_gap_eV": 0.0, "states_at_fermi_level_per_eV_per_atom": 0.61, "unenhanced_sommerfeld_coefficient_mJ_per_K2_per_mol_of_atoms": 1.43, "density_g_per_cm3": 6.47, "volume_Å3_per_atom": 24.49, "magnetic_order": "ferromagnetic", "kind_of_order_is_decided_in_this_method": true, "net_moment_μB_per_formula_unit": 12.0, "formation_energy_with_spin_orbit_eV_per_atom": -1.696, "band_gap_with_spin_orbit_eV": 0.0, "states_at_fermi_level_with_spin_orbit_per_eV_per_atom": 0.81, "dimensions_of_bonding": 3, "is_polar": false, "nearest_neighbours_Å": {"Cu–S": 2.3, "Am–S": 2.76, "Rb–S": 3.28}, "neighbours": {"Rb": "8 S (2 at 3.28, 4 at 3.38 and 2 at 3.76 Å) [1 more S at 4.39 Å]", "Cu": "4 S (2 at 2.30 and 2 at 2.35 Å) [CuS₄ tetrahedron, angles 106 to 119°]", "Am": "6 S at 2.76 to 2.87 Å [AmS₆ octahedron, angles 84 to 96°]", "S1": "4 Am at 2.87 Å and 2 Rb at 3.76 Å", "S2": "2 Cu at 2.35 Å (119° apart), 2 Am at 2.76 Å and 2 Rb at 3.28 Å", "S3": "1 Cu at 2.30 Å, 3 Am (2 at 2.77 and 1 at 2.79 Å) and 2 Rb at 3.38 Å"}, "shortest_distances_of_other_pairs_Å": {"Cu–Am": 3.38, "Rb–Cu": 3.78}, "lowest_mixture_of_other_formulas": [{"formula": "RbCuAmS3", "space_group": "Cmcm", "share_of_atoms": 0.375, "formation_energy_eV_per_atom": -1.375, "structure_is_by_analogy": true}, {"formula": "CuAm2S3", "space_group": "Pnma", "share_of_atoms": 0.375, "formation_energy_eV_per_atom": -1.723, "structure_is_by_analogy": true}, {"formula": "RbAmS2", "space_group": "R-3m", "share_of_atoms": 0.25, "formation_energy_eV_per_atom": -1.865, "structure_is_by_analogy": true}], "energy_above_that_mixture_meV_per_atom": -40}, "structure": {"cell": {"a": 4.049, "b": 13.946, "c": 13.879}, "sites": [["Rb", "4c", 0, 0.1036, 0.25], ["Cu", "4c", 0, 0.8323, 0.25], ["Am", "8f", 0, 0.3659, 0.0582], ["S", "4a", 0, 0, 0], ["S", "4c", 0, 0.4184, 0.25], ["S", "8f", 0, 0.2592, 0.6118]], "relaxed_in": "r²SCAN", "before_relaxation": {"source": "a guess, made by putting other elements into another crystal's structure, with its cell estimated from like compounds, by learned potentials and a fit to DFT's volumes", "space_group": "Cmcm", "cell": {"a": 4.063, "b": 14.028, "c": 13.947}, "sites": [["Rb", "4c", 0, 0.1064, 0.25], ["Cu", "4c", 0, 0.8352, 0.25], ["Am", "8f", 0, 0.3656, 0.0618], ["S", "4a", 0, 0, 0], ["S", "4c", 0, 0.4245, 0.25], ["S", "8f", 0, 0.2599, 0.6113]]}}, "notes_on_the_results": {"notes": ["Through its 4 S, Cu shares edges with 4 Am, and corners with 2 Cu (Cu–S–Cu 119°) and 2 Am. Through its 6 S, Am shares edges with 2 Cu and 5 Am, and corners with 1 Cu and 3 Am (Am–S–Am 149 to 180°). That count leaves out Rb.", "The formation energy is relative to bcc Rb, fcc Cu, distorted double hcp Am (antiferromagnetic in r²SCAN, unlike the real metal) and orthorhombic S₈.", "The relaxed crystal is itself among the listed phases, one built by analogy with a form of RbSm₂CuS₄.", "Spin–orbit coupling's change in the states at the Fermi level is so large that it may come from a sharp peak in the density of states, and is then unreliable."]}, "run_times": {"relaxation_and_ground_state": ["r²SCAN single point (16 atoms, 24 k-points, spin-polarised): 1.8 min on 4 vCPUs (Intel Xeon).", "r²SCAN single point, 16 runs (spin-polarised): from 51 s (16 atoms, 240 k-points) to 15 min (32 atoms, 90 k-points, light settings) on 16 vCPUs, summing to 57 min.", "r²SCAN relaxation, 3 runs (spin-polarised): from 3.9 min (16 atoms, 96 k-points, 6 steps) to 9.7 min (32 atoms, 48 k-points, 5 steps) on 16 vCPUs (Intel Xeon), summing to 21 min.", "r²SCAN single point with band energies, 2 runs (16 atoms, 240 k-points, spin-polarised): 3.5 min (bands at 12 k-points) and 4.0 min (bands at 124 k-points) on 16 vCPUs (Intel Xeon).", "r²SCAN single point with density of states (16 atoms, 96 k-points, 768-point k-mesh for the density of states, spin-polarised): 2.5 min on 16 vCPUs (Intel Xeon).", "r²SCAN+SOC single point with density of states (16 atoms, 96 k-points, 768-point k-mesh for the density of states): 23 min on 16 vCPUs (Intel Xeon).", "Together these used 30 vCPU-hours."]}}